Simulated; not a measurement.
{"property": "core-level binding energies and their shifts (XPS)", "molecule": "HNMe2", "molecule_name": "dimethylamine", "structure_from": "One conformer of a single free molecule, which r²SCAN+rVV10 in our DFT code relaxed from the learned potential OrbMol's. Some such vapours are largely dimers, and some of these compounds may never have been made.", "series": ["Core levels of ammonia and the methylamines, as free molecules, changing the number of methyl groups", "Core levels of the secondary amines, as free molecules, changing the alkyl groups"], "definition": "A binding energy is the energy that takes one electron out of that atom's core shell, with the other electrons relaxed and the nuclei held, as in the main line of an X-ray photoelectron spectrum (XPS). It counts from the vacuum level. A shift is this line less the other, so that a positive one is a higher binding energy. Its initial-state part is the change in the depth of the shell's Kohn–Sham level without a hole, and its final-state part is the rest, which is negative where the hole is better screened. Satellites, multiplets and vibrations are left out.", "method": "Plane-wave PAW DFT in VASP 6.6.1, in r²SCAN, HSE06, RPBE and PBEsol, all on that one structure, with a cutoff of 450 eV, real-space projectors, Gaussian smearing of 0.05 eV and a cube 15 Å wide, with the Coulomb kernel cut off. The PAW files are C, N_GW and H. Each energy is the difference of two self-consistent total energies, with and without the hole (ΔSCF). The hole is spherical and has no spin, and the rest of the core is frozen. The runs have no spin. The electron leaves the molecule. With a hole the bands' fillings are held, with few or no empty bands, so VASP's warnings of too few bands and of their order are expected. The energy is minimised until a step gains under 3 meV, or for at most 40 steps (twice, if those still gain over 30), in PBEsol from the ground state's orbitals, and then in each other functional from the last one's. That aims at the state which grows out of the ground state, though where the hole pulls an empty level down, electrons can drift into it. Charges are Bader's, from critic2, and count the hole's own. They're only a rough guide to a shift, since a hole makes its atom's basin swell, and the border between two atoms of one element moves easily.", "scale": "The calculation gives only differences, so each functional is made to match one measured line of each element, which no shift depends on: C 1s at 290.84 eV in CH4 gas (as given by Wang and Chong, 2025); N 1s at 405.52 eV in NH3 gas (as given by Jana and Herbert, 2023).", "known_errors": "Our lab check was on free molecules. r²SCAN missed 90 measured shifts between two gases or two atoms of one by 0.14 eV on average, or 7% of their mean size (HSE06 by 0.16 eV, RPBE by 0.21 eV and PBEsol by 0.17 eV), and by 0.8 at most, and had the right sign in 86 of the 86 of 0.2 eV or more. That met our own marks. On the molecules by which we chose the PAW files, r²SCAN's shifts differed on average from those of all-electron PySCF, whose whole core relaxes, by 0.05 eV for C (1%; 10 molecules; 0.03 eV in the final-state part alone) and 0.04 eV for N (1%; 8 molecules; 0.02 eV in the final-state part alone). A line also depends on its structure: bonds 0.02 Å shorter moved one molecule's Hf 4f by 0.22 eV.", "second_code": "PySCF repeated the shifts on the same structures, also with a spherical hole that has no spin, but always in the line's own shell, and with the whole core relaxed. Its r²SCAN has all electrons, scalar relativity (X2C), and Dyall's triple-zeta basis, with its core functions on the hole's atom. That missed 84 of our check's measured shifts by 0.14 eV on average, or 7%, where VASP's r²SCAN missed them by 0.13. Its CCSD(T) correlates the valence of a Hartree–Fock state, in which our own script holds the hole as a fixed potential. It has no relativity, and def2-TZVP, which is uncontracted on the hole's atom. That missed 59 of our check's measured shifts by 0.07 eV on average, or 3%, where VASP's r²SCAN missed them by 0.10.", "lines": [{"line": "C 1s", "atom": "C1", "which_is": "C bonded to 3 H and N", "atoms_like_it_with_itself": 2, "bond_lengths_ang": {"H": [1.09, 1.09, 1.1], "N": [1.45]}, "binding_energy_eV": {"r²SCAN": 291.4, "HSE06": 291.42, "RPBE": 291.35, "PBEsol": 291.41}, "shifts": [{"from": "free CH4's C bonded to 4 H", "eV": {"r²SCAN": 0.56, "HSE06": 0.58, "RPBE": 0.51, "PBEsol": 0.57}, "initial-state_part_in_r²SCAN_eV": 0.93, "final-state_part_in_r²SCAN_eV": -0.37}], "that_shift_in_PySCF": {"eV": {"r²SCAN": 0.55, "CCSD(T)": 0.57}}, "in_r²SCAN": {"bader_charge_without_and_with_the_hole_e": [0.44, -0.74]}}, {"line": "N 1s", "atom": "N2", "which_is": "N bonded to H and 2 C", "atoms_like_it_with_itself": 1, "bond_lengths_ang": {"H": [1.01], "C": [1.45, 1.45]}, "binding_energy_eV": {"r²SCAN": 404.86, "HSE06": 404.88, "RPBE": 404.84, "PBEsol": 404.96}, "shifts": [{"from": "free NH3's N bonded to 3 H", "eV": {"r²SCAN": -0.66, "HSE06": -0.64, "RPBE": -0.68, "PBEsol": -0.56}, "initial-state_part_in_r²SCAN_eV": 0.2, "final-state_part_in_r²SCAN_eV": -0.86}], "that_shift_in_PySCF": {"eV": {"r²SCAN": -0.65, "CCSD(T)": -0.67}}, "in_r²SCAN": {"bader_charge_without_and_with_the_hole_e": [-1.16, -1.15]}}], "agreement_of_the_functionals": {"shifts_whose_sign_they_agree_on": 2, "shifts_whose_sign_they_disagree_on": 0, "their_mean_span": "0.09 eV, or 16% of the shifts' mean size"}, "structure": {"about": "In Å. The atoms with lines are numbered.", "atoms": ["C1 0.00 0.00 0.00", "N2 1.21 -0.07 0.79", "C 2.40 0.25 0.01", "H 3.29 0.12 0.62", "H 2.51 -0.37 -0.90", "H 2.35 1.29 -0.30", "H 1.31 -1.00 1.18", "H -0.85 -0.30 0.60", "H 0.03 -0.62 -0.91", "H -0.17 1.03 -0.32"]}, "run_times": ["a molecule's ground state and core hole in PySCF, in r²SCAN, 2 runs (10 atoms): 32 to 48 s each on 16 vCPUs (AMD EPYC, Intel Xeon).", "a molecule's ground state and core hole in PySCF, in CCSD(T), 2 runs (10 atoms): 70 to 79 s each on 16 vCPUs (AMD EPYC)."]}